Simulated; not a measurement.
{"formula": "GaCl4", "space_group": "C2/m", "property": "Bader charges", "method": {"name": "r²SCAN+rVV10, with Bader's analysis of the density", "program": "our DFT code", "known_error": "In our tests on over 100 crystals, our DFT code's and VASP's mean charges of an element differed by 0.01 e in the median, and by about 0.3 e at most, in perchlorates, where our DFT code's match a calculation with all the electrons."}, "notes": ["Sites are numbered by element in the order of the structure's list, and are given only where an element's atoms differ by 0.05 e or more.", "A Bader charge is not an oxidation state: in a salt it's usually smaller, and in an alloy it also counts how the atoms share the space.", "Our own script averages the atoms' charges, and gives any maximum of the density on a bond between two like atoms of a non-metal or metalloid to those atoms.", "The remaining notes are on the crystal's structure and ground state.", "In a crystal of molecules, the gap in r²SCAN+rVV10 was typically 35 to 45% narrower than by G₀W₀ in our tests."], "structure": {"cell": {"a": 12.157, "b": 6.737, "c": 6.822, "beta": 94.01}, "sites": [["Ga", "4i", 0.1287, 0, 0.082], ["Cl", "4g", 0, 0.2422, 0], ["Cl", "4i", 0.1663, 0, 0.3886], ["Cl", "4i", 0.252, 0, 0.876], ["Cl", "4i", 0.418, 0, 0.4659]], "relaxed_in": "r²SCAN+rVV10", "starting_structure": "a calculated one from the Open Quantum Materials Database"}, "values": {"mean_charges_e": {"Ga": 1.64, "Cl": -0.41}, "charges_of_unlike_sites_e": {"Cl1": -0.54, "Cl2": -0.51, "Cl3": -0.56, "Cl4": -0.03}, "mean_basin_volumes_Å3": {"Ga": 10.9, "Cl": 31.5}}, "ground_state": {"method": "r²SCAN+rVV10", "program": "our DFT code", "energy_above_hull_meV_per_atom": 6, "magnetic_order": "none"}, "repeats": [{"of": "Bader's analysis", "report": ["The program critic2 divided VASP's r²SCAN+rVV10 density of our DFT code's structure among the atoms by Bader's method.", "Bader charges, in e, as each element's mean: Ga +1.62 and Cl −0.41.", "Where an element's atoms differ, their charges by site are: Cl1 −0.54, Cl2 −0.51, Cl3 −0.55 and Cl4 −0.03."]}], "notes_on_the_results": {"notes": ["The remaining notes are on the crystal's structure and ground state.", "The crystal's relaxation began in space group P-1 with 10 atoms in the primitive cell, and ended within 0.03 Å of the higher symmetry of space group C2/m."]}, "run_times": {"this_property": ["Our DFT code, r²SCAN+rVV10 single point with Bader charges (10 atoms, 168 k-points): 15 s on 16 vCPUs (Intel Xeon)."]}}